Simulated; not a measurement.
{"formula": "Ca6Sb2PS", "space_group": "P2_1/c", "property": "Bader charges", "method": {"name": "r²SCAN+rVV10, with Bader's analysis of the density", "program": "our DFT code", "known_error": "In our tests on over 100 crystals, our DFT code's and VASP's mean charges of an element differed by 0.01 e in the median, and by about 0.3 e at most, in perchlorates, where our DFT code's match a calculation with all the electrons."}, "notes": ["A Bader charge is not an oxidation state: in a salt it's usually smaller, and in an alloy it also counts how the atoms share the space.", "Our own script averages the atoms' charges, and gives any maximum of the density on a bond between two like atoms of a non-metal or metalloid to those atoms.", "Electrons between the atoms, as in an electride, count as an atom's unless the density has a maximum there.", "The values leave out spin–orbit coupling."], "caution": "The crystal's structure or ground state is in some doubt; see the notes after the results.", "structure": {"cell": {"a": 7.128, "b": 8, "c": 12.55, "beta": 124.53}, "sites": [["Ca", "4e", 0.1271, 0.0448, 0.2492], ["Ca", "4e", 0.2375, 0.6943, 0.058], ["Ca", "4e", 0.3786, 0.1875, 0.0596], ["Sb", "4e", 0.285, 0.091, 0.7476], ["P", "2a", 0, 0, 0], ["S", "2d", 0.5, 0, 0.5]], "relaxed_in": "r²SCAN+rVV10", "starting_structure": "a calculated one from the Alexandria database"}, "values": {"mean_charges_e": {"Ca": 1.39, "Sb": -2.23, "P": -2.2, "S": -1.69}, "mean_basin_volumes_Å3": {"Ca": 16.1, "Sb": 60.3, "P": 41.2, "S": 36.3}}, "ground_state": {"method": "r²SCAN+rVV10", "program": "our DFT code", "energy_above_hull_meV_per_atom": 110, "magnetic_order": "ferromagnetic", "kind_of_order_is_decided_in_this_method": false}, "notes_on_the_results": {"notes": ["The remaining notes are on the crystal's structure and ground state.", "DFT often gives a metal weak moments that the real one lacks, so this one's may not be real."]}, "run_times": {"this_property": ["Our DFT code, r²SCAN+rVV10 single point with Bader charges (20 atoms, 160 k-points, spin-polarised): 3.4 min on 16 vCPUs (Intel Xeon)."]}}